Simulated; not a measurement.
{"formula": "Ti7Cr6", "space_group": "C2/m", "property": "altermagnetism and spin splitting", "method": {"name": "r²SCAN", "program": "dft", "known_error": "Its classing of a given order agreed with a second analysis for all 137 antiferromagnets in our tests, so it is as sure as the calculated order and structure."}, "notes": ["The remaining notes are on the crystal's structure and ground state.", "r²SCAN puts the magnetic metals Cr, Fe and Co too low in energy beside many of their compounds, so one that has been made can seem unstable, most of all where that element is among its competing phases.", "A non-collinear magnetic order, of which none was calculated, may be lower.", "r²SCAN can give a metal moments that are too large, or that the real one lacks, and can choose the wrong order."], "values": {"is_altermagnet": false, "largest_spin_moment_within_a_sphere_μB": 2.27}, "structure": {"cell": {"a": 8.281, "b": 5.192, "c": 9.76, "beta": 109.06}, "sites": [["Ti", "2a", 0, 0, 0], ["Ti", "4i", 0.1764, 0, 0.501], ["Ti", "4i", 0.3542, 0, 0.0546], ["Ti", "4i", 0.4513, 0, 0.3631], ["Cr", "4i", 0.0854, 0, 0.7703], ["Cr", "8j", 0.1644, 0.261, 0.2296]], "relaxed_in": "r²SCAN", "starting_structure": "a calculated one from the Open Quantum Materials Database"}, "ground_state": {"method": "r²SCAN", "program": "dft", "energy_above_hull_meV_per_atom": 153, "magnetic_order": "antiferromagnetic"}, "notes_on_the_results": {"notes": ["In the calculated order, spins are opposed in all of the Cr1–Cr2 pairs at 2.41 Å and in all at 2.47 Å. An element's sites are numbered as they come in the structure. The real crystal's pattern can be another.", "It isn't an altermagnet, since a translation takes one spin's atoms to the other's, which makes the two spins' bands the same at every k-point. None of the orders that were searched is one.", "The remaining notes are on the crystal's structure and ground state.", "The crystal's relaxation began in space group R-3m with 13 atoms in the primitive cell, and didn't keep that symmetry."]}}